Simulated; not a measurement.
{"formula": "C14H16CdN2O6S", "space_group": "C2/c", "property": "refractive index and optical absorption", "method": {"name": "r²SCAN+rVV10 by independent particles, moved to HSE06's gap, without excitons, local fields, phonons or spin–orbit coupling", "program": "dft", "known_error": "In our tests on 54 crystals with direct gaps over 1.2 eV, it missed the refractive index measured below the gap by 3% on average, while Abbe numbers were about a quarter too high, and absorption near the edge was often only half the measured."}, "notes": ["Local fields would lower the index and the absorption most for light polarised perpendicular to its chains.", "The onsets share the error of HSE06's gap. In our tests on 150 semiconductors to which it gave 1 to 4 eV, HSE06 missed the measured gap by 0.3 eV on average, and was up to about 1 eV too narrow in ionic ones.", "The remaining notes are on the crystal's structure and ground state.", "The gap in r²SCAN+rVV10 is typically 20 to 30% too narrow, by our tests."], "values": {"refractive_index_at_long_wavelengths": 1.85, "electronic_permittivity": 3.41, "refractive_index_at_589_nm": 1.92, "refractive_index_at_589_nm_by_polarisation": {"perpendicular to the ab plane": 1.61, "along b": 1.98, "along a": 2.14}, "birefringence_at_long_wavelengths": 0.425, "birefringence_at_589_nm": 0.527, "abbe_number": 14, "onset_of_direct_absorption_at_1_per_μm_eV": 3.59, "onset_above_band_gap_eV": 0.08, "onset_of_direct_absorption_at_10_per_μm_eV": 3.78, "direct_absorption_at_589_nm_per_μm": 0, "efficiency_of_an_ideal_solar_cell_0.5_μm_thick_by_direct_absorption_percent": 0.9}, "structure": {"cell": {"a": 15.131, "b": 14.7, "c": 6.91, "beta": 111.23}, "sites": [["N", "8f", 0.0925, 0.1652, 0.2535], ["H", "8f", 0.0802, 0.1466, 0.7463], ["H", "8f", 0.0991, 0.4178, 0.1344], ["H", "8f", 0.0893, 0.4708, 0.3219], ["H", "8f", 0.1919, 0.2844, 0.0842], ["H", "8f", 0.1992, 0.2555, 0.7309], ["H", "8f", 0.2161, 0.3027, 0.3485], ["H", "8f", 0.2002, 0.4126, 0.7534], ["H", "8f", 0.2221, 0.0613, 0.7514], ["Cd", "4e", 0, 0.2931, 0.25], ["C", "8f", 0.0447, 0.0828, 0.7491], ["C", "8f", 0.0479, 0.0851, 0.2512], ["C", "8f", 0.0926, 0.0006, 0.25], ["C", "8f", 0.1798, 0.1653, 0.2484], ["C", "8f", 0.1855, 0.0023, 0.2511], ["C", "8f", 0.2255, 0.2541, 0.2385], ["C", "8f", 0.2288, 0.0839, 0.2493], ["O", "8f", 0.0326, 0.3007, 0.6133], ["O", "8f", 0.0794, 0.4173, 0.8802], ["O", "8f", 0.1046, 0.4105, 0.2805], ["S", "4e", 0, 0.6418, 0.25]], "relaxed_in": "r²SCAN+rVV10", "starting_structure": "a measured one from the Crystallography Open Database"}, "ground_state": {"method": "r²SCAN+rVV10", "program": "dft", "energy_above_hull_meV_per_atom": 149, "magnetic_order": "none"}, "notes_on_the_results": {"notes": ["Every transition is moved up by 0.67 eV, which makes the least direct gap 3.51 eV, as in HSE06. That is also its band gap.", "The transition across r²SCAN+rVV10's least direct gap, at Γ, is weak: its Kane energy 2|p|²/m is 0.02 eV, as a mean over polarisations. The first transition at that point whose mean Kane energy is 1 eV or more lies 0.33 eV higher.", "Some polarisation reaches 1 per μm at 3.57 eV, and at 3.82 eV all of them do, a spread of 0.24 eV. The first polarisation lies along b and the last at 33° from c, 90° apart.", "Up to 11 eV, the mean ε₂, smoothed by 0.1 eV, has peaks of 7.2 at 4.3 eV, 2.2 at 5.3 eV and 1.6 at 7.6 eV."]}, "run_times": {"this_property": ["HSE06 single point with band energies (80 atoms, 18 k-points, bands at 5 k-points): 51 s on 32 vCPUs (AMD EPYC).", "r²SCAN+rVV10 single point with independent-particle optics (80 atoms, 24 k-points, 326 bands, k·p interpolation between the k-points): 84 s on 16 vCPUs (AMD EPYC).", "r²SCAN+rVV10 single point with independent-particle optics (80 atoms, 24 k-points, 1 k-point for the optics, 109 empty bands): 42 s on 16 vCPUs (AMD EPYC).", "Together these used 61 vCPU-minutes."]}}